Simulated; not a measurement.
{"formula": "SmMoO4Br", "space_group": "P-1", "property": "refractive index and optical absorption", "method": {"name": "r²SCAN by independent particles, moved to HSE06's gap, without excitons, local fields, phonons or spin–orbit coupling", "program": "our DFT code"}, "notes": ["The 4f electrons of Sm are held in the core, so every transition from or to them is missing, and the real crystal can absorb light below these onsets.", "The onsets share the error of HSE06's gap. In our tests on 25 oxides of early transition metals to which it gave 2 to 4 eV, HSE06 missed the measured gap, mostly an edge of absorption, by 0.4 eV on average, and was usually too wide.", "Coordinates of k are in the reciprocal axes of the conventional cell.", "The remaining notes are on the crystal's structure and ground state.", "Sm is calculated as trivalent, with its 4f electrons held in the core, so their moment and levels are left out. Its PAW file is pslibrary's, regenerated with an added f projector that was set by agreement with VASP.", "Sm's empty 4f level may really lie below the conduction band, and narrow the gap.", "The gap in r²SCAN is usually too narrow, unless a real 4f level lies inside it."], "values": {"refractive_index_at_long_wavelengths": 2.0, "electronic_permittivity": 4.02, "refractive_index_at_589_nm": 2.06, "refractive_index_at_589_nm_by_polarisation": {"along b": 1.96, "nearly perpendicular to the bc plane": 2.09, "at 18° from c": 2.13}, "birefringence_at_long_wavelengths": 0.158, "birefringence_at_589_nm": 0.176, "abbe_number": 25, "onset_of_direct_absorption_at_1_per_μm_eV": 3.96, "onset_above_band_gap_eV": 1.07, "onset_of_direct_absorption_at_10_per_μm_eV": 4.53, "direct_absorption_at_589_nm_per_μm": 0, "efficiency_of_an_ideal_solar_cell_0.5_μm_thick_by_direct_absorption_percent": 0.6}, "structure": {"cell": {"a": 6.916, "b": 7.337, "c": 11.203, "alpha": 106.56, "beta": 107.13, "gamma": 92.11}, "sites": [["Sm", "2i", 0.1025, 0.3569, 0.2319], ["Sm", "2i", 0.1409, 0.1241, 0.7312], ["Mo", "2i", 0.2353, 0.8176, 0.1341], ["Mo", "2i", 0.2745, 0.5878, 0.6313], ["O", "2i", 0.1105, 0.0229, 0.1816], ["O", "2i", 0.1246, 0.6598, 0.1999], ["O", "2i", 0.1627, 0.794, 0.6991], ["O", "2i", 0.1751, 0.7312, 0.9634], ["O", "2i", 0.1791, 0.5055, 0.4593], ["O", "2i", 0.1923, 0.4253, 0.7032], ["O", "2i", 0.4605, 0.3691, 0.322], ["O", "2i", 0.4994, 0.8663, 0.2068], ["Br", "2i", 0.2444, 0.0252, 0.4839], ["Br", "2i", 0.3041, 0.2846, 0.0194]], "relaxed_in": "r²SCAN", "starting_structure": "a calculated one from the Materials Project"}, "ground_state": {"method": "r²SCAN", "program": "our DFT code", "energy_above_hull_meV_per_atom": 0, "magnetic_order_without_4f_moments": "none"}, "notes_on_the_results": {"notes": ["Every transition is moved up by 0.75 eV, which makes the least direct gap 3.25 eV, as in HSE06. The band gap in HSE06 is 2.89 eV, and without phonons nothing is absorbed between the two.", "The transition across r²SCAN's least direct gap, at a point near k = (0.08, 0.01, −0.25), is forbidden or nearly so: its Kane energy 2|p|²/m is under 0.01 eV. The first transition at that point whose mean Kane energy is 1 eV or more lies 2.60 eV higher.", "Direct absorption that is under 1 per μm, but can still matter in a thick piece, begins at the least direct gap of 3.25 eV.", "Some polarisation reaches 1 per μm at 3.89 eV, and at 4.02 eV all of them do, a spread of 0.13 eV. The first polarisation lies at 38° from a and the last at 56° from c, 66° apart.", "Up to 10 eV, the mean ε₂, smoothed, has peaks of 1.3 at 4.7 eV, 5.2 at 6.0 eV, 5.8 at 7.9 eV and 5.7 at 8.8 eV.", "Sunlight (AM1.5G) offers 2.5 mA/cm² above the band gap of 2.89 eV, of which a film 500 nm thick on a mirror, with no reflection at its front, absorbs 0.3 by direct transitions. With only the radiative loss of a perfect absorber with that gap, a film's efficiency would be 0.6%. With so indirect a gap a real film also absorbs with a phonon's help, as silicon does, and could be far more efficient."], "on_the_method": {"known_error": "We have no test with 4f electrons held in the core, and in our tests on 54 other crystals with direct gaps over 1.2 eV, it missed the refractive index measured below the gap by 3% on average."}}, "run_times": {"this_property": ["Our DFT code, HSE06 single point with band energies (28 atoms, 24 k-points, bands at 6 k-points): 5.2 min on 32 vCPUs (AMD EPYC).", "Our DFT code, r²SCAN single point with independent-particle optics, 2 runs (28 atoms, 48 k-points): 29 s (1 k-point for the optics, 84 empty bands) and 9.4 min (142 empty bands) on 16 vCPUs (AMD EPYC).", "Together these used 5.4 vCPU-hours."]}}